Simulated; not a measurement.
{"formula": "Sc3MgN", "space_group": "Pm", "property": "magnetic ground state among collinear orders", "method": {"name": "r²SCAN", "program": "dft", "known_error": "On metals with no moment on V to Ni or in an f shell in our tests, it told rightly whether a magnet has a net moment or is an antiferromagnet in 4 of 7, gave moments to 7 of 18 that have no magnetic order, and made weak magnets' moments several times too large. Its competing phases and elements may have used one too. Put on one zero, their energies agreed within 0.13 meV per atom in nine of ten, but about one magnetic run in fifty ended in another state."}, "notes": ["The moments are spins alone, and a site's is that within a sphere whose radius is about 0.4 of its atom's shortest bond.", "A label such as Sc1 counts that element's sites, in the structure's order."], "caution": "Some of these results are doubtful; see the notes after them.", "values": {"magnetic_order": "ferrimagnetic", "kind_of_order_is_decided_in_this_method": false, "net_moment_μB_per_formula_unit": 0.15, "magnetisation_T": 0.018, "site_moments_μB": {"Sc1": 0.03, "Sc2": -0.08, "Sc3": 0.17, "Sc4": -0.24, "Sc6": 0.13}, "spin_polarisation_at_fermi_level_percent": -21, "list_of_orders": [{"order": "spins opposed in all of the Sc2–Sc4 pairs at 3.21 Å and all at 4.49 Å", "energy_meV_per_magnetic_atom": 0}, {"order": "the ground state's order (spins opposed in all of the Sc3–Sc4 pairs at 5.34 Å)", "energy_meV_per_magnetic_atom": 0.4}, {"order": "spins opposed in half of the Sc2–Sc4 pairs at 3.21 Å and half at 4.49 Å", "energy_meV_per_magnetic_atom": 2.5}]}, "structure": {"cell": {"a": 5.567, "b": 3.221, "c": 10.771, "beta": 100.17}, "sites": [["Sc", "1a", 0, 0, 0], ["Sc", "1a", 0.149, 0, 0.4948], ["Sc", "1a", 0.4136, 0, 0.2331], ["Sc", "1a", 0.5745, 0, 0.7363], ["Sc", "1b", 0.5076, 0.5, 0.0032], ["Sc", "1b", 0.9181, 0.5, 0.2316], ["Mg", "1b", 0.0824, 0.5, 0.7449], ["Mg", "1b", 0.6445, 0.5, 0.487], ["N", "1a", 0.7115, 0, 0.1169], ["N", "1b", 0.2067, 0.5, 0.1114]], "relaxed_in": "r²SCAN", "starting_structure": "a calculated one from the Alexandria database"}, "ground_state": {"method": "r²SCAN", "program": "dft", "energy_above_hull_meV_per_atom": 61}, "notes_on_the_results": {"notes": ["By their coarse meshes of k-points, the list's energies can be several meV off.", "The polarisation is averaged over about 0.1 eV, and is negative since it favours the minority spin.", "The crystal lies 61 meV per atom above another structure of this formula, one from Alexandria in space group Pm-3m.", "The magnetic order is undecided, since the lowest states are too close to rank with confidence. One of them has a net moment of 0.6 μB per formula unit, and the values are for another. Spins are parallel out to 3.24 Å, and opposed in all of the Sc3–Sc4 pairs at 5.34 Å and in none of the Sc3–Sc6 pairs at 5.56 Å. DFT often gives a metal weak moments that the real one lacks, so this one's may not be real.", "This is the lowest state found from 18 collinear starts. The list's distances and energies, per magnetic atom, are from rougher runs with fewer k-points, on the structure relaxed from parallel spins. With the two compared states relaxed and with the full k-points, this state lies 2.0 meV per magnetic atom below the state that parallel spins led to. The order that is lowest in the list ends 2.0 meV per magnetic atom above this one. Some spins of a parallel start turned over by themselves, so there is no relaxed parallel state to compare with. The list leaves out further states, from +2.6 up. The atoms that count as magnetic here are half of the Sc."]}}